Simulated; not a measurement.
{"formula": "Au4In3Sb", "space_group": "Pmm2", "property": "electric field gradients and quadrupole couplings", "method": {"name": "r²SCAN", "program": "dft", "known_error": "These runs use's own PAW data, which differ from the ground state's."}, "notes": ["The gradients are for atoms at rest. Vzz is the tensor's principal value of largest size. A coupling is the size of eQVzz/h, for the isotope's tabulated quadrupole moment Q (Stone, IAEA, INDC(NDS)-0833, 2021). A site's number counts its element's sites in the structure's order.", "Spin–orbit coupling is left out, which can move the gradients at and beside Au, In and Sb. In our tests it moved some heavy elements' by next to nothing, and Bi's in Bi₂Se₃ by over half."], "caution": "Some of these results are doubtful; see the notes after them.", "values": {"sites": {"Au1": {"Vzz_1e21_V_per_m2": -4.75, "asymmetry": 0.37, "Vzz_axis": "along b", "isotope": "197Au", "quadrupole_coupling_size_MHz": 62.8, "highest_NQR_line_MHz": 32.1}, "Au2": {"Vzz_1e21_V_per_m2": 8.6, "asymmetry": 0.45, "Vzz_axis": "along a", "isotope": "197Au", "quadrupole_coupling_size_MHz": 114, "highest_NQR_line_MHz": 58.8}, "Au3": {"Vzz_1e21_V_per_m2": 10.1, "asymmetry": 0.39, "Vzz_axis": "along a", "isotope": "197Au", "quadrupole_coupling_size_MHz": 134, "highest_NQR_line_MHz": 68.6}, "Au4": {"Vzz_1e21_V_per_m2": 11.1, "asymmetry": 0.34, "Vzz_axis": "along a", "isotope": "197Au", "quadrupole_coupling_size_MHz": 147, "highest_NQR_line_MHz": 75.1}, "In1": {"Vzz_1e21_V_per_m2": 1.98, "asymmetry": 0.13, "isotope": "115In", "quadrupole_coupling_size_MHz": 36.9, "highest_NQR_line_MHz": 6.15}, "In2": {"Vzz_1e21_V_per_m2": -1.52, "asymmetry": 0.22, "isotope": "115In", "quadrupole_coupling_size_MHz": 28.4, "highest_NQR_line_MHz": 4.72}, "In3": {"Vzz_1e21_V_per_m2": 0.39, "asymmetry": 0.27, "isotope": "115In", "quadrupole_coupling_size_MHz": 7.26, "highest_NQR_line_MHz": 1.2}, "Sb": {"Vzz_1e21_V_per_m2": -5.17, "asymmetry": 0.69, "isotope": "121Sb", "quadrupole_coupling_size_MHz": 67.9, "highest_NQR_line_MHz": 18.9}}}, "structure": {"cell": {"a": 3.937, "b": 4.075, "c": 10.745}, "sites": [["Au", "1a", 0, 0, 0], ["Au", "1b", 0, 0.5, 0.1967], ["Au", "1c", 0.5, 0, 0.5089], ["Au", "1d", 0.5, 0.5, 0.6971], ["In", "1a", 0, 0, 0.7376], ["In", "1b", 0, 0.5, 0.457], ["In", "1c", 0.5, 0, 0.248], ["Sb", "1d", 0.5, 0.5, 0.9562]], "relaxed_in": "r²SCAN", "starting_structure": "a calculated one, made by putting other elements into a structure from the Materials Project or the Crystallography Open Database and relaxing it with the learned potential PET-OMat"}, "ground_state": {"method": "r²SCAN", "program": "dft", "energy_above_hull_meV_per_atom": 34, "magnetic_order": "none"}, "notes_on_the_results": {"notes": ["At Au1, a coarser mesh of k-points changes the gradient by 18%.", "By Löwdin's projections in the DFT code, Au2's d orbitals hold 9.66 electrons, and dxy + dx²−y² − (dxz + dyz)/2 − dz² is 0.00, with z along the axis of Vzz; Au3's d orbitals hold 9.64 electrons, and dxy + dx²−y² − (dxz + dyz)/2 − dz² is −0.01, with z along the axis of Vzz; Au4's d orbitals hold 9.64 electrons, and dxy + dx²−y² − (dxz + dyz)/2 − dz² is −0.01, with z along the axis of Vzz. These counts move charge from anions to cations, so they compare only between sites with like neighbours, and to about 0.03 electron. A positive imbalance makes Vzz more positive, but uneven p orbitals, which aren't counted, often outweigh it.", "The gradient at Au1, Au2, Au3 and Au4 is less sure than the known error says. Those of linear gold(I) were 11 to 38% too small, and those of square-planar gold(III) up to 1.9 mm/s off, most of all where the measured one is near zero.", "At In1, In2, In3 and Sb, a coarser mesh of k-points may change the gradient by up to a quarter, or by 0.04 × 10²¹ V/m² where it is small."]}, "run_times": {"this_property": ["r²SCAN single point with electric field gradients (8 atoms, 2,200 k-points): 4.2 min on 4 vCPUs (Intel Xeon).", "r²SCAN single point with electric field gradients on a coarser k-mesh as a check (8 atoms, 1,056 k-points): 66 s on 4 vCPUs (Intel Xeon).", "r²SCAN single point (8 atoms, 528 k-points): 51 s on 4 vCPUs (AMD EPYC).", "Together these used 25 vCPU-minutes."]}}